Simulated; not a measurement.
{"formula": "Mg2In3TiS8", "space_group": "R-3m", "property": "magnetic ground state among collinear orders", "method": {"name": "r²SCAN", "program": "dft", "known_error": "On insulators without a U in our tests, it told rightly whether a magnet has a net moment or is an antiferromagnet in 124 of 135, missed measured ordered moments by 0.4 μB on average, and gave an order to 9 of 22 that really have none. Its competing phases and elements may have used one too. Put on one zero, their energies agreed within 0.13 meV per atom in nine of ten, but about one magnetic run in fifty ended in another state."}, "notes": ["The moments are spins alone, and a site's is that within a sphere whose radius is about 0.4 of its atom's shortest bond."], "caution": "Some of these results are doubtful; see the notes after them.", "structure": {"cell": {"a": 7.609, "c": 18.368}, "sites": [["Mg", "6c", 0, 0, 0.3759], ["In", "9d", 0.5, 0, 0.5], ["Ti", "3a", 0, 0, 0], ["S", "6c", 0, 0, 0.2423], ["S", "18h", 0.1546, 0.8454, 0.0815]], "relaxed_in": "r²SCAN", "starting_structure": "a calculated one from the Materials Project"}, "values": {"magnetic_order": "ferromagnetic", "kind_of_order_is_decided_in_this_method": false, "net_moment_μB_per_formula_unit": 1.0, "magnetisation_T": 0.038, "site_moments_μB": {"Ti": 0.8}, "list_of_orders": [{"order": "parallel spins", "energy_meV_per_magnetic_atom": 0}, {"order": "spins opposed in 1/3 of the Ti–Ti pairs at 7.54 Å", "energy_meV_per_magnetic_atom": 0.9}, {"order": "spins opposed in 2/3 of the Ti–Ti pairs at 7.54 Å", "energy_meV_per_magnetic_atom": 1.8}, {"order": "spins opposed in all of the Ti–Ti pairs at 7.54 Å", "energy_meV_per_magnetic_atom": 3.0}]}, "ground_state": {"method": "r²SCAN", "program": "dft", "energy_above_hull_meV_per_atom": 33}, "notes_on_the_results": {"notes": ["By their coarse meshes of k-points, the list's energies can be several meV off.", "The magnetic order is undecided, since the lowest states are too close to rank with confidence. One of them has opposed spins and no net moment, and the values are for another.", "This is the lowest state found from five collinear starts. The list's distances and energies, per Ti, are from rougher runs with fewer k-points, on the structure relaxed from parallel spins. With the full k-points, and relaxed only where that promised a gain, the best other state lies 0.9 meV per Ti higher. The gap depends on the order: in r²SCAN and on the same k-points, another state, with opposed spins and no net moment, has a gap that is 0.06 eV wider. The list leaves out the state without moments, which lies at +384.", "Without a U, the gap in r²SCAN of a compound with moments on an open d shell can be several times too narrow."]}}